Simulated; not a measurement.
{"formula": "YbRh2", "space_group": "Fd-3m", "property": "altermagnetism and spin splitting", "method": {"name": "r²SCAN", "program": "dft", "known_error": "Its classing of a given order agreed with a second analysis for all 137 antiferromagnets in our tests, so it is as sure as the calculated order and structure."}, "notes": ["These values belong to the calculated collinear order, which may well not be the real one, and another order would have others.", "In the calculated order, spins are opposed in half of the Yb–Yb pairs at 3.23 Å. The real crystal's pattern can be another.", "The values leave out spin–orbit coupling.", "The remaining notes are on the crystal's structure and ground state.", "r²SCAN binds trivalent Yb too weakly, by about 0.6 eV for each Yb atom beyond its usual error, and divalent YbCl₂ by 0.4, in our tests against measurement. It also puts Yb's filled 4f levels too high, which narrows the gap of a compound of divalent Yb or closes it.", "r²SCAN can give a metal moments that are too large, or that the real one lacks, and can choose the wrong order."], "values": {"is_altermagnet": false, "largest_spin_moment_within_a_sphere_μB": 0.45}, "structure": {"origin_choice": 2, "cell": {"a": 7.462}, "sites": [["Yb", "8a", 0.125, 0.125, 0.125], ["Rh", "16d", 0.5, 0.5, 0.5]], "relaxed_in": "r²SCAN", "starting_structure": "a measured one from the Crystallography Open Database"}, "ground_state": {"method": "r²SCAN", "program": "dft", "energy_above_hull_meV_per_atom": 0, "magnetic_order": "antiferromagnetic"}, "notes_on_the_results": {"notes": ["It isn't an altermagnet, since a translation takes one spin's atoms to the other's, which makes the two spins' bands the same at every k-point. None of the orders that were searched is one."]}}